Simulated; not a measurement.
{"formula": "RbGdP4O12", "space_group": "P2_1/c", "property": "magnetic ordering temperature, exchange couplings and magnons", "method": {"name": "r²SCAN fit to collinear orders' energies, with a classical Monte Carlo", "program": "The DFT code and UppASD 6.0.2", "known_error": "Our tests had too few crystals with such spins to give its error."}, "notes": ["These values belong to the calculated collinear order, which may well not be the real one, and another order would have others.", "The couplings are from the energies of collinear orders, with the relaxed crystal held. 14 runs were made, in cells of up to 144 atoms. The k-meshes have 8 to 12 points.", "The model leaves out anisotropy, which can hold a collinear order against a small gain.", "The Curie–Weiss temperature is much rougher than an ordering temperature, and can have the wrong sign where couplings compete.", "A coupling's neighbours are the number of such pairs that an atom of its first site has, on average.", "With the same couplings, quantum spins S would have mean-field and Curie–Weiss temperatures (S + 1)/S times as large as these classical ones.", "The model leaves out the spins' dipolar energy, which matters where they order at a few kelvin.", "The remaining notes are on the crystal's structure and ground state.", "The gap in r²SCAN is typically 20 to 30% too narrow, by our tests.", "r²SCAN can choose the wrong magnetic order, or give one to a crystal that really has none."], "caution": "Some of these results are doubtful; see the notes after them.", "values": {"curie_temperature_K": null, "mean_field_temperature_K": null, "curie_weiss_temperature_K": -0.074, "model_keeps_the_order": false, "magnon_bandwidth_meV": null, "mean_spins_with_what_they_induce_μB": {"Gd": 7.0}, "chief_couplings": [{"pair": "Gd–Gd", "distance_Å": 5.73, "neighbours": 1, "J_meV": 0.0}, {"pair": "Gd–Gd", "distance_Å": 6.43, "neighbours": 2, "J_meV": 0.0}, {"pair": "Gd–Gd", "distance_Å": 6.71, "neighbours": 2, "J_meV": 0.0}, {"pair": "Gd–Gd", "distance_Å": 7.3, "neighbours": 2, "J_meV": -0.01}]}, "structure": {"cell": {"a": 10.383, "b": 8.962, "c": 12.834, "beta": 124.71}, "sites": [["Rb", "4e", 0.2387, 0.0664, 0.0434], ["Gd", "4e", 0.3159, 0.7273, 0.8167], ["P", "4e", 0.0246, 0.0253, 0.2768], ["P", "4e", 0.1979, 0.6068, 0.0225], ["P", "4e", 0.3228, 0.172, 0.363], ["P", "4e", 0.3864, 0.0941, 0.7408], ["O", "4e", 0.0382, 0.5462, 0.8979], ["O", "4e", 0.0694, 0.5853, 0.7156], ["O", "4e", 0.1334, 0.5937, 0.3043], ["O", "4e", 0.154, 0.1558, 0.3401], ["O", "4e", 0.1614, 0.7092, 0.0938], ["O", "4e", 0.2647, 0.0496, 0.5958], ["O", "4e", 0.2761, 0.208, 0.7534], ["O", "4e", 0.2997, 0.6618, 0.9838], ["O", "4e", 0.3675, 0.0317, 0.3293], ["O", "4e", 0.4244, 0.5378, 0.3241], ["O", "4e", 0.4267, 0.2422, 0.4897], ["O", "4e", 0.482, 0.6798, 0.745]], "relaxed_in": "r²SCAN", "starting_structure": "a measured one from the Crystallography Open Database"}, "ground_state": {"method": "r²SCAN", "program": "dft", "energy_above_hull_meV_per_atom": 0, "magnetic_order": "ferromagnetic", "kind_of_order_is_decided_in_this_method": false}, "notes_on_the_results": {"notes": ["They are fitted to E = −Σ J e·e over pairs of unit vectors, so a positive J favours parallel spins. There are 7 couplings, out to 8.5 Å, which take in those of longer bonds. Of the couplings, 3 are too small to tell from none, and taken as none. The fit misses the energies by 0.00 meV per spin, where those energies span 0.03 meV per spin.", "All of one atom's couplings add up to: Gd −0.02 meV.", "Cooled in UppASD, the model ends in another collinear order, 0.03 meV per spin below this order. In that state the Gd–Gd pairs at 6.71 Å that are parallel in this order have a mean cosine of −1.00, and the Gd–Gd pairs at 7.30 Å that are parallel in this order have a mean cosine of −1.00.", "In a classical Monte Carlo (UppASD) the cooled state orders at 0.07 K, against 0.12 K in mean field. Since that state isn't the collinear order that was calculated, neither of its temperatures is given as a value.", "The remaining notes are on the crystal's structure and ground state.", "The magnetic order is undecided, since the lowest states are too close to rank with confidence."]}, "run_times": {"this_property": ["r²SCAN single point, 14 runs (spin-polarised): from 26 s (72 atoms, 12 k-points) to 95 s (144 atoms, 8 k-points) on 16 vCPUs, summing to 11 min.", "UppASD, classical Heisenberg Monte Carlo temperature scan with the model's ground state (4 spins and 14 couplings per cell, supercells of some thousands of spins): 27 s on 16 vCPUs (AMD EPYC).", "Together these used 3.0 vCPU-hours."]}}